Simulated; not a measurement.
{"formula": "LaAl3(BO3)4", "space_group": "R32", "property": "second-order optical susceptibility", "method": {"name": "r²SCAN perturbation theory to third order, for the electrons at low frequency with the ions held", "program": "The DFT code, with our own scripts for the figures over directions", "known_error": "In our tests on 17 crystals with gaps over 1.5 eV in r²SCAN, a main entry was typically 15% from the one measured with infrared light and at worst 3 times it, in NaNO₂, and small entries were far rougher."}, "notes": ["The response has local fields but no excitons, and keeps r²SCAN's own gap, which is about 5.5 eV on its k-mesh, though a mesh can miss the band edges.", "d is half of χ⁽²⁾, in Voigt's notation with x along a and z along c. Symmetry, and Kleinman's at low frequency, gives the entries that aren't listed, and all change sign in the inverted crystal.", "A powder's d is Kurtz and Perry's root mean square over orientations, which ignores phase matching. The largest d is a size, without its sign.", "Miller's ratio is the powder's d over the cube of the mean linear susceptibility.", "The remaining notes are on the crystal's structure and ground state.", "The gap in r²SCAN is typically 20 to 30% too narrow, by our tests."], "structure": {"cell": {"a": 9.366, "c": 7.357}, "sites": [["La", "3a", 0, 0, 0], ["Al", "9d", 0.5567, 0, 0], ["B", "3b", 0, 0, 0.5], ["B", "9e", 0.4402, 0, 0.5], ["O", "9e", 0.589, 0, 0.5], ["O", "9e", 0.8514, 0, 0.5], ["O", "18f", 0.0345, 0.2225, 0.195]], "relaxed_in": "r²SCAN", "starting_structure": "a calculated one from the Alexandria database"}, "values": {"powder_d_pm_per_V": 1.16, "largest_d_with_pump_and_harmonic_polarised_alike_pm_per_V": 1.68, "light_polarised_for_that_d": "along a", "d_pm_per_V": {"d11": 1.68}, "refractive_indices_for_light_polarised": {"across c": 1.802, "along c": 1.725}, "miller_ratio_pm_per_V": 0.115}, "ground_state": {"method": "r²SCAN", "program": "dft", "energy_above_hull_meV_per_atom": 0, "magnetic_order": "none"}, "run_times": {"this_property": ["r²SCAN DFPT Raman tensors and χ⁽²⁾ with their ground state (20 atoms, 3×3×3 k-mesh, further k-points of its own for the field's response): 23 s on 16 vCPUs (AMD EPYC)."]}}